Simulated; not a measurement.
{"formula": "C5H4O3", "space_group": "P2_1/c", "property": "band gap under pressure", "method": {"name": "r²SCAN+rVV10, from cells of slightly less and more volume with the shape and atoms relaxed, at 0 K", "program": "dft", "known_error": "In our tests of r²SCAN on nine mostly stiff crystals without moments, the gap's dE/d ln V was on average 1.0 eV from the measured one and its dE/dP 7 meV per GPa, though a soft crystal's error per GPa can be many times that."}, "notes": ["Its molecules, chains or layers are only weakly bound to one another, so the modulus, and any slope per GPa, is rough.", "The remaining notes are on the crystal's structure and ground state.", "In a crystal of molecules, the gap in r²SCAN+rVV10 was typically 35 to 45% narrower than by G₀W₀ in our tests."], "values": {"gap_slope_with_pressure_meV_per_GPa": -117, "gap_slope_with_log_volume_eV": 1.62, "least_direct_gap_slope_with_log_volume_eV": 1.41, "hydrostatic_bulk_modulus_GPa": 13.9}, "structure": {"cell": {"a": 5.001, "b": 5.793, "c": 15.622, "beta": 87.68}, "sites": [["C", "4e", 0.0198, 0.2205, 0.3811], ["C", "4e", 0.0518, 0.5521, 0.622], ["C", "4e", 0.1512, 0.5997, 0.175], ["C", "4e", 0.2267, 0.1223, 0.4327], ["C", "4e", 0.3117, 0.7383, 0.7082], ["H", "4e", 0.0222, 0.6011, 0.4082], ["H", "4e", 0.1481, 0.0828, 0.6888], ["H", "4e", 0.4665, 0.7428, 0.7541], ["H", "4e", 0.4964, 0.697, 0.99], ["O", "4e", 0.2537, 0.5251, 0.6755], ["O", "4e", 0.2687, 0.5881, 0.9349], ["O", "4e", 0.3606, 0.2253, 0.9761]], "relaxed_in": "r²SCAN+rVV10", "starting_structure": "a measured one from the Crystallography Open Database"}, "ground_state": {"method": "r²SCAN+rVV10", "program": "dft", "energy_above_hull_meV_per_atom": 250, "band_gap_eV": 3.73, "magnetic_order": "none"}, "notes_on_the_results": {"notes": ["With 2% less and more volume (steps of 0.02 in ln V), and the shape and atoms relaxed, the pressure changes by +0.30 and −0.26 GPa, which is a bulk modulus of 13.9 GPa. Each 1% of volume changes a by 0.22%, b by 0.32% and c by 0.45%, and the angles too.", "The r²SCAN+rVV10 gap changes by −33 meV when squeezed and by +32 meV when stretched, so dE/d ln V is 1.62 eV and dE/dP is −116.6 meV per GPa.", "The least direct gap changes by −29 meV when squeezed and by +27 meV when stretched, so its dE/d ln V is 1.41 eV and its dE/dP is −101.5 meV per GPa.", "The remaining notes are on the crystal's structure and ground state.", "Its volume ends 9% smaller than in the measured structure from which it began. The calculation leaves out thermal and zero-point expansion."]}, "run_times": {"this_property": ["r²SCAN+rVV10 relaxation in a fixed cell, 9 runs (48 atoms, 100 k-points): from 12 s (1 step) to 72 s (8 steps) on 16 vCPUs, summing to 7.1 min.", "r²SCAN+rVV10 single point with band energies, 3 runs (48 atoms, 24 k-points): from 14 s to 21 s (both of those: bands at 56 k-points) on 16 vCPUs (Intel Xeon), summing to 53 s.", "Together these used 2.1 vCPU-hours."]}}